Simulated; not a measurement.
{"property": "adsorption energy", "adsorbate": "Ru(EtCp)(dmpd)", "adsorbate_name": "(2,4-dimethylpentadienyl)(ethylcyclopentadienyl)ruthenium", "adsorbate_formula": "C14H20Ru", "surface": "bare α-MoO₃(010)", "series": ["Adsorption of compounds of Ru on bare α-MoO₃(010), changing the ligands", "Adsorption of Ru(EtCp)(dmpd) on bare oxides, changing the oxide"], "definition": "The energy of the slab with one adsorbate, less those of the relaxed clean slab and the free adsorbate, so that a negative one means binding. It has no zero-point, thermal or spin–orbit term.", "method": "Plane-wave PAW DFT, with a dipole correction and Gaussian smearing of 0.01 eV, extrapolated to none. r²SCAN+rVV10 relaxed the slabs at a cutoff of 570 eV with a shifted 2×2 mesh. rev-vdW-DF2, RPBE-D3 and HSE06-D3 are self-consistent single points on those structures, at 510 eV. D3 is the dftd3 library's, with zero damping for RPBE and Becke–Johnson damping for HSE06. The free adsorbate is in a box, at Γ, relaxed from a conformer that the learned potential OrbMol chose. The DFT code's cutoffs are the middle of a smooth edge, and its single points have its search for lower electronic states. Its runs with the adsorbate are spin-polarised, with a free moment. This state may have a partly filled band, so it and the clean slab also had single points with a shifted 4×4 mesh. Those move its energy in r²SCAN+rVV10 only by 0.05 eV (4% of the first value), and the first mesh's values are kept. The lowest few structures were ranked again on the denser mesh, which gives the other relaxed structures' energies.", "slab": "The slab was cut from the bulk crystal, with one double layer of octahedra, of which the lower Mo and two in three of their O are held. Its cell has 54 O and 18 Mo, and one adsorbate on one side, which is 0.77 per nm².", "search": "The learned potential PET-MAD with D3 and another learned potential proposed poses from 240 starts and 48 further moves. DFT took a few steps in 14 trials, and went on to relax 4. The search was for the whole molecule, and didn't look for its reactions, whose products may lie much lower. A further search with PET-MAD, from 80 more starts, let the molecule's ligands slip on its metal, and DFT's trials include its best whole poses. Starts were put in contact, so a barrier may lie between the gas and a structure here.", "known_errors": "Against 25 measured energies of small molecules on bare MgO, TiO₂ and ZnO, r²SCAN+rVV10 passed our check. It missed them by 0.12 eV on average (20% of their mean), always binding too strongly, and changes between like cases by 0.08 eV (23%). The other methods' errors in the energies were 9% in rev-vdW-DF2, 17% in RPBE-D3, 24% in HSE06-D3 and 19% in ωB97M-V. None of those adsorbates had Ru, so this case counts as unchecked. In 76 adsorptions of molecules on silicon and, less often, its oxide and nitride, mostly weak ones, the mean differences from our values corrected to CCSD(T) were 8% (0.05 eV) for r²SCAN+rVV10, 10% for rev-vdW-DF2, 12% for ωB97M-V, 15% for RPBE-D3 and 17% for HSE06-D3. In 70 random cases, two searches that were at least as thorough as this one differed by over 0.05 eV in five (by up to 1.2 eV, or about 50%), and in a sixth only one of them found a minimum with the molecule whole. So a lower structure is missed in a few per cent or more. In 25 cases, 1.3 to 2 times the area moved the energy by 0.02 eV on average (1%), and 0.19 at most. In 27 cases on nine crystalline faces, a slab half as thick again moved it by 0.01 eV on average (1%) and 0.08 at most, but on rutile TiO₂(110) the thickness moved it by up to 0.3 eV (12%).", "notes": ["The face's indices are those of the setting Pbnm. The slab is one sheet, which is too thin for a step that removes Mo."], "doubts": ["Some of these results are doubtful; see the notes after them."], "adsorption_energy_eV": {"r²SCAN+rVV10": -1.12, "rev-vdW-DF2": -1.02, "RPBE-D3": -1.02, "HSE06-D3": -0.84}, "agreement": "The 4 functionals agree on the sign. They span 0.28 eV, or 25% of r²SCAN+rVV10's value.", "log10_of_the_desorption_rate_per_s": {"about": "Only an estimate, which takes the binding energy for the barrier. Its prefactor of 1e16 per second is assumed, and could be off by two or three powers of ten. Each 0.1 eV of error in the energy is about another, and r²SCAN+rVV10 mostly binds too strongly, so the true rate is probably higher, and may lie outside the range. A reaction may come first.", "150 °C": {"r²SCAN+rVV10": 3, "range_over_the_functionals": [3, 6]}, "300 °C": {"r²SCAN+rVV10": 6, "range_over_the_functionals": [6, 9]}}, "in_r²SCAN+rVV10": {"geometry": {"about": "A bond here is a distance within 0.4 Å of the sum of two covalent radii, or 0.3 Å with H.", "binding": "No atom of it is within bonding distance of the surface, and it has no ordinary hydrogen bond.", "pair_that_comes_nearest_to_a_bond_ang": {"adsorbate H to surface O": 2.44}, "height_of_its_lowest_C_over_the_outermost_O_ang": 2.02, "its_most_changed_bonds_free_and_adsorbed_ang": {"Ru–C": [[2.153, 2.228], [2.157, 2.204], [2.177, 2.216], [2.185, 2.22]], "C–C": [[1.429, 1.416], [1.428, 1.416], [1.436, 1.426], [1.505, 1.5]]}, "largest_move_in_the_slab_but_for_H_ang": {"O": 0.08}, "shortest_distance_to_its_periodic_images_ang": 4.25}, "parts_of_the_energy_eV": {"straining_the_slab": 0.11, "straining_the_adsorbate": 0.3, "between_its_periodic_images_without_the_slab": -0.01, "joining_the_two_in_those_shapes": -1.52}, "rVV10's_term_within_the_whole_eV": -0.51, "bader_charges_e": {"net_on_the_adsorbate's_atoms": 0.73}, "dipole_of_the_free_adsorbate_debye": 1.55, "shift_of_the_vacuum_level_on_adsorption_eV": -2.32, "moments_muB": {"free_adsorbate": 0.0, "clean_slab": 0.0, "slab_with_the_adsorbate": 0.0, "of_which_on_the_adsorbate_by_hirshfeld": 0.74, "largest_on_an_atom_of_the_slab": {"Mo": -0.07}}, "other_relaxed_structures": [{"binding": "Its Ru is bonded to 1 O of the surface.", "closest_bonds": ["adsorbate Ru (which had bonds to 10 C) to surface O (which had bonds to 1 Mo), 2.02 Å"], "energy_from_the_same_zero_eV": -1.04}], "structure": {"about": "In Å, from the slab's nearest atom, with z along the outward normal.", "cell_ang": [[11.036, 0.0, 0.0], [0.0, 11.71, 0.0], [0.0, 0.0, 30.0]], "adsorbate": ["Ru 3.81 0.15 3.75", "C 5.90 0.26 4.47", "C 5.67 1.40 3.62", "C 5.84 2.83 4.02", "C 5.27 3.83 3.02", "C 5.36 0.89 2.32", "C 5.40 -0.53 2.36", "C 5.74 -0.92 3.69", "H 6.17 0.31 5.52", "H 5.41 2.98 5.01", "H 6.92 3.00 4.13", "H 4.21 3.66 2.86", "H 5.77 3.76 2.06", "H 5.40 4.85 3.39", "H 5.12 1.49 1.46", "H 5.21 -1.20 1.54", "H 5.85 -1.93 4.04", "C 2.34 1.62 4.42", "C 1.93 1.17 3.14", "C 1.74 2.15 2.02", "C 1.84 -0.20 2.79", "C 2.21 -1.35 3.54", "C 2.35 -2.64 2.78", "C 2.62 -1.27 4.89", "H 2.58 2.67 4.51", "H 1.96 1.18 5.34", "H 2.19 3.12 2.25", "H 0.67 2.31 1.87", "H 2.15 1.79 1.08", "H 1.67 -0.38 1.73", "H 2.59 -2.48 1.73", "H 1.40 -3.19 2.82", "H 3.12 -3.28 3.22", "H 2.09 -0.67 5.61", "H 3.08 -2.16 5.31"], "nearest_atoms_of_the_slab": ["O 0.00 0.00 0.00", "O 3.68 -3.88 0.00", "O 3.61 -0.03 -0.02", "O -0.03 3.92 0.01", "O 7.32 3.89 0.01", "O 3.69 3.91 0.00", "O 7.35 0.01 0.00", "O 0.00 -3.88 0.01", "O 3.66 1.91 -1.86", "Mo 3.65 0.15 -1.69", "O -0.02 1.91 -1.86", "O 7.32 -3.88 0.01", "Mo 3.67 -3.74 -1.67", "O 3.66 -1.99 -1.89", "O 1.82 -0.09 -2.23", "Mo -0.02 0.16 -1.67", "O 1.82 3.81 -2.20", "Mo 3.66 4.07 -1.66"]}}, "orbital_levels_from_the_vacuum_eV": {"about": "A thin slab's edges differ from a thick crystal's, and may be those of either face. An empty level within 1.2 eV of the vacuum is left out.", "r²SCAN+rVV10": {"clean_slab_over_the_whole_zone": {"highest_filled": -8.9, "lowest_empty": -6.58}, "free_adsorbate": {"highest_filled": -4.58}, "clean_slab_on_the_mesh": {"highest_filled": -9.01, "lowest_empty": -6.4}, "with_the_adsorbate_on_the_mesh": {"highest_filled": -4.32, "lowest_empty": -4.3, "shares_of_those_on_the_adsorbate": [0.13, 0.87]}}, "HSE06": {"clean_slab_over_the_whole_zone": {"highest_filled": -9.62, "lowest_empty": -6.35}, "free_adsorbate": {"highest_filled": -5.25}, "clean_slab_on_the_mesh": {"highest_filled": -9.74, "lowest_empty": -6.15}, "with_the_adsorbate_on_the_mesh": {"highest_filled": -3.98, "lowest_empty": -3.94, "shares_of_those_on_the_adsorbate": [0.16, 0.84]}}}, "notes_on_the_results": {"doubts": ["In HSE06, the DFT code gave the warning gap_may_close for the slab with the adsorbate.", "With the adsorbate the slab has little or no gap in r²SCAN+rVV10, so the energy may depend more than usual on the cell, the mesh and the functional."]}, "runs_below": "They are those on the slab with its adsorbate, and any that ran out of memory. The references' had like inputs, and are left out with their warnings. The first steps were stopped after six on purpose, which the DFT code can call a failure.", "run_times": ["run in the DFT code that needed more memory, 6 runs: 68 to 2,767 s each on 8 vCPUs (AMD EPYC, Intel Xeon).", "relaxations with a learned potential, and not DFT (107 atoms): 51 s on one shared H100.", "search for poses with the learned potential PET-MAD-S 1.6.0 and D3, 2 runs (107 atoms): 1,529 to 2,010 s each on 16 vCPUs (AMD EPYC).", "r²SCAN+rVV10 first steps from several poses in the DFT code, 4 runs (107 atoms): 535 to 1,368 s each on 8 vCPUs (AMD EPYC, Intel Xeon).", "r²SCAN+rVV10 relaxation, 4 runs (107 atoms): 495 to 1,317 s each on 8 vCPUs (AMD EPYC, Intel Xeon).", "r²SCAN+rVV10 single point, 6 runs (107 atoms): 358 to 1,420 s each on 16 vCPUs (AMD EPYC, Intel Xeon).", "r²SCAN+rVV10 relaxation (107 atoms): 523 s on 16 vCPUs (Intel Xeon).", "rev-vdW-DF2 and RPBE single points (107 atoms): 205 s on 8 vCPUs (Intel Xeon).", "HSE06 single point (107 atoms): 578 s on 16 vCPUs (AMD EPYC).", "run in the DFT code that needed more memory, 2 runs: 3,188 to 4,656 s each on 16 vCPUs (AMD EPYC).", "ωB97M-V single point (107 atoms): 3,470 s on 32 vCPUs (Intel Xeon).", "rev-vdW-DF2 single point (107 atoms): 196 s on 16 vCPUs (Intel Xeon).", "RPBE single point (107 atoms): 98 s on 16 vCPUs (Intel Xeon).", "r²SCAN+rVV10 single point (107 atoms): 592 s on 32 vCPUs (Intel Xeon).", "rev-vdW-DF2 and RPBE single points (107 atoms): 483 s on 16 vCPUs (Intel Xeon).", "HSE06 single point (107 atoms): 6,451 s on 32 vCPUs (AMD EPYC)."]}